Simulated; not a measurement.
{"formula": "Sr2Zn(OH)6", "space_group": "P2_1/c", "property": "spin–orbit splittings at the band edges", "method": {"name": "r²SCAN with spin–orbit coupling", "program": "dft", "known_error": "In our tests on 11 semiconductors with no atom heavier than tellurium, r²SCAN's split-off energies were typically 5% under the measured ones (in Carrier and Wei, arXiv:cond-mat/0403409), while its gaps are usually too narrow, and its spin splittings have had only one test against measurement (Sakano et al., arXiv:1205.3005)."}, "notes": ["The bands, and so the gap, were made self-consistent with spin–orbit coupling, with no atom moved.", "The crystal has an inversion, which with time reversal keeps every level twofold, so no band's spins are split.", "The remaining notes are on the crystal's structure and ground state.", "The gap in r²SCAN is typically 20 to 30% too narrow, by our tests."], "structure": {"cell": {"a": 5.716, "b": 6.184, "c": 9.849, "beta": 124.78}, "sites": [["Sr", "4e", 0.2812, 0.0753, 0.746], ["Zn", "2a", 0, 0, 0], ["O", "4e", 0.1415, 0.0314, 0.2473], ["O", "4e", 0.2172, 0.7191, 0.0484], ["O", "4e", 0.3878, 0.2107, 0.0556], ["H", "4e", 0.2906, 0.5755, 0.8093], ["H", "4e", 0.3029, 0.7177, 0.9874], ["H", "4e", 0.2868, 0.1818, 0.469]], "relaxed_in": "r²SCAN", "starting_structure": "a measured one from the Crystallography Open Database"}, "values": {"r²SCAN_gap_without_the_coupling_eV": 4.18, "r²SCAN_gap_with_the_coupling_eV": 4.18, "valence_top_at": "Γ", "conduction_bottom_at": "Γ", "valence_spin_splitting_meV": 0, "valence_spin_splitting_coefficient_α_eV_Å": 0, "conduction_spin_splitting_meV": 0, "conduction_spin_splitting_coefficient_α_eV_Å": 0}, "ground_state": {"method": "r²SCAN", "program": "dft", "energy_above_hull_meV_per_atom": 0, "magnetic_order": "none"}, "notes_on_the_results": {"notes": ["Without the coupling, neither edge is a threefold level that lies clear of the other bands, so no split-off energy is given."]}, "run_times": {"this_property": ["r²SCAN+SOC single point with band energies (30 atoms, 36 k-points, with a search for the band edges over many further k-points): 18 s on 16 vCPUs (AMD EPYC)."]}}